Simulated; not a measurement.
{"formula": "Cs5BiMo4O16", "space_group": "C2/c", "property": "point defect", "of": {"defect": "Bi vacancy"}, "method": {"name": "r²SCAN supercell at one k-point, searched from several starting structures in PBEsol, corrected for its size, and set against HSE06's band edges", "program": "VASP 6.6.1, with our DFT code for the band edges and the permittivity, and pydefect 0.10.1 for the correction", "known_error": "This sort of defect wasn't checked systematically, but donors' levels deeper than 0.1 eV were 0.4 eV from measured ones on average, and anion vacancies' 0.6 eV, and localised holes were up to 0.8 eV too deep; formation energies were 0.5 eV off for Schottky and Frenkel pairs, nearly all in halides, and a like calculation of neutral oxygen vacancies was 0.8 eV off."}, "notes": ["Charges from +3 to −3 were calculated, in a supercell of 104 atoms whose images lie 11.0 Å apart. There, at one mean-value k-point, away from Γ, VASP relaxed 48 defect structures with PBEsol, and then, with r²SCAN, the best at each charge that the defect held. A relaxation stops, often at its first step in the second functional, once it is predicted to gain under 4 meV more in the first or 8 meV in the second, and that gain is counted. One that runs out of steps may have up to 50 meV left. The size correction (after Kumagai and Oba) uses a static permittivity of 7.6 to 14.1 by axis.", "The remaining notes are on the crystal's structure and ground state.", "With spin–orbit coupling a gap in r²SCAN is usually too narrow, so it needn't be nearer the real one than the gap without."], "caution": "Some of these results are doubtful; see the notes after them.", "values": {"host_band_gap_eV": 4.87, "stable_charges": [1, 0, -1, -2, -3], "further_charges_may_be_stable": true, "transition_levels": [{"charges": "+1/0", "above_valence_band_eV": 1.75, "below_conduction_band_eV": 3.12}, {"charges": "0/-1", "above_valence_band_eV": 1.9, "below_conduction_band_eV": 2.97}, {"charges": "-1/-2", "above_valence_band_eV": 1.96, "below_conduction_band_eV": 2.91}, {"charges": "-2/-3", "above_valence_band_eV": 1.98, "below_conduction_band_eV": 2.89, "kind": "hole localised at the defect"}], "formation_energy_with_fermi_level_at_valence_band_top_eV": {"+1": 2.38, "0": 4.14, "-1": 6.04, "-2": 8.0, "-3": 9.98}, "formation_energy_with_fermi_level_in_mid_gap_eV": 2.67, "growth_for_these_energies": {"favours_the_defect": "most", "chemical_potentials_from_elements_at_0_K_eV": {"Bi": -2.19}, "in_equilibrium_with": ["O₂ gas at 1000 K and 1 bar", "solid Cs₂MoO₄ from the Materials Project", "solid Cs₂Mo₂O₇"]}, "opposite_growth": {"chemical_potentials_from_elements_at_0_K_eV": {"Bi": 0.0}, "in_equilibrium_with": ["elemental Bi"], "adds_to_formation_energy_eV": 2.19}, "unpaired_electrons": {"+1": 2, "0": 1, "-1": 0, "-2": 1, "-3": 0}, "capture_of_a_carrier": {"charge_before": -2, "captures": "electron", "zero_phonon_line_eV": 2.89, "relaxation_energy_eV": 0.82, "mean_phonon_energy_meV": 68, "huang_rhys_factor": null, "classical_barrier_to_nonradiative_capture_eV": 1.32, "emission_peak_if_radiative_eV": 2.07, "emission_width_at_300_K_eV": 0.6}}, "structure": {"cell": {"a": 8.393, "b": 25.449, "c": 10.475, "beta": 109.98}, "sites": [["Cs", "4e", 0, 0.0606, 0.25], ["Cs", "8f", 0.1106, 0.4405, 0.9434], ["Cs", "8f", 0.121, 0.1879, 0.948], ["Bi", "4e", 0, 0.3043, 0.25], ["Mo", "8f", 0.2094, 0.3122, 0.6386], ["Mo", "8f", 0.2247, 0.0725, 0.6468], ["O", "8f", 0.0027, 0.0753, 0.5799], ["O", "8f", 0.0268, 0.31, 0.4829], ["O", "8f", 0.1084, 0.1792, 0.4024], ["O", "8f", 0.1918, 0.363, 0.7453], ["O", "8f", 0.1893, 0.3658, 0.2648], ["O", "8f", 0.1996, 0.4388, 0.4862], ["O", "8f", 0.2119, 0.4809, 0.2419], ["O", "8f", 0.2284, 0.2511, 0.727]], "relaxed_in": "r²SCAN", "starting_structure": "a calculated one from the Materials Project"}, "ground_state": {"method": "r²SCAN", "program": "our DFT code", "energy_above_hull_meV_per_atom": 0, "magnetic_order": "none"}, "notes_on_the_results": {"notes": ["Aligned by the mean electrostatic potential, HSE06's valence-band top lies 0.55 eV below r²SCAN's, and its conduction-band bottom 0.30 eV above r²SCAN's, whose gap is 4.03 eV with the supercell's settings. These values leave out spin–orbit coupling, which narrows the ground state's gap by 0.45 eV. Unless it is said below, a deep level stays put while those edges move, so its depth changes by that edge's shift.", "At the level (−2/−3) the hole is localised on a single O (one with 3 Cs and 1 Mo neighbours). Its energy is taken from the orbital that it empties, in the distorted cell with that orbital filled, since r²SCAN would spread it out, and moves with the valence-band top from r²SCAN to HSE06.", "At a charge of −3, its 6 nearest O (at first 2.20 to 2.62 Å away) move about 0.7 Å outwards. At a charge of −1, one O atom nearby moves 2.2 Å, and then has 2 Mo at 1.86 to 2.06 Å, while 7 other O atoms move 1.5 to 2.1 Å, and two O have formed a bond of 1.44 Å. At a charge of 0, with one unpaired electron and 92% of the atoms' spin on two O, one O atom nearby moves 3.1 Å towards the site, and then has 2 Mo at 1.86 to 1.97 Å, while 4 other O atoms move 1.6 to 2.8 Å, and two O have formed a bond of 1.33 Å. At a charge of +1, with two unpaired electrons and 95% of the atoms' spin on two O, one O atom nearby moves 2.6 Å, and then has 1 Mo at 1.72 Å, while 10 other O atoms move 1.3 to 2.3 Å, and two O have formed a bond of 1.24 Å. At a charge of −2 the defect has the localised hole. 71% of its orbital is on one O, with 23% in all on two more O nearby. The first O's bond to Mo, of 1.76 Å, lengthens by 0.11 Å, and its 3 bonds to Cs, of 3.01 to 3.24 Å, lengthen by between 0.08 and 0.19 Å.", "At a charge of −2 the defect can capture an electron from the conduction-band bottom, which frees 2.89 eV. The atoms then move, by 5.9 amu^½ Å in mass-weighted distance, and give 0.82 eV to phonons, so the emission peaks at 2.07 eV. Of that relaxation, 0.20 eV is the correction for the cell's size, mostly for the ions' polarisation beyond it. The motion and its forces are only those within the cell. By the forces that set off that motion, the phonons' mean energy is 68 meV, and so the Huang–Rhys factor is 12. That makes the band 0.55 eV wide at half its height in the cold, and 0.60 eV at 300 K. The two states' parabolas cross 1.3 eV up, which is the classical barrier to capture without light. Any error in HSE06's gap passes into these energies. Stiff modes rule the phonons' mean energy, and far softer ones the atoms' motion, so that Huang–Rhys factor can't be trusted. The electron is taken from its band's edge, though by this method it first traps itself in this crystal, by 0.87 eV, which would lower the zero-phonon line by as much. In our tests in GaN, this method's emission peaks were 0.15 to 0.9 eV too low.", "At a charge of +3 at least one starting structure didn't settle, or rearranged the whole cell, and is left out. At a charge of −1 or above, the vacancy's holes can bond the anions around it in many ways. So further starting structures brought those anions together, or moved one towards the empty site. The most promising new structures, if any, were also relaxed in r²SCAN, and count where it finds them clearly lower. A still lower one isn't ruled out.", "These further numbers aren't settled. A state at a charge of +2 isn't counted, since this method can't put a further, loosely held hole on the same footing as the trapped first one. If it is counted, then by r²SCAN's own states, at +3, +2, +1, 0, −1, −2 and −3, without the trapped one, (+2/+1) lies 0.94 eV above the valence-band top.", "By this method a hole also traps itself in the perfect crystal, by 0.84 eV, so no more than the rest of its depth binds it to the defect.", "O₂ is taken as no richer than at 1000 K and 1 bar, and all else is at 0 K. With the Fermi level less than 1.54 eV below the conduction-band bottom its energy is below zero, so it would form until it had pushed the Fermi level back.", "The size correction reaches 1.9 eV, so the energy at a charge of −3 is less sure. The charges 0, −1 and −2 are stable by 0.07 eV at most, which is within this method's error, so they may not all be stable. Each charge's spin was chosen at a k-point that splits degenerate levels, and in PBEsol unless another came close there, so a higher one may be the true one. Only the nearest neighbours are listed, so longer bonds may be left out. In such a compound of Bi and Mo, HSE06's gap may be too wide as well as too narrow, and the levels' depths err with it. The edges' error also passes into the formation energies of charged states, and of those with a shallow or localised carrier.", "The remaining notes are on the crystal's structure and ground state.", "The ground state's band edges weren't searched for again with spin–orbit coupling, so its gap with that may be too wide.", "Without spin–orbit coupling, a wide gap in r²SCAN of an oxide of Bi is typically within about 10% of the measured edge of absorption."]}, "run_times": {"this_property": ["Our DFT code, r²SCAN single point (52 atoms, 10 k-points): 12 s on 16 vCPUs (AMD EPYC).", "Our DFT code, HSE06 single point with band energies (52 atoms, 6 k-points, bands at 1 k-point): 6.3 min on 32 vCPUs (Intel Xeon).", "Our DFT code, r²SCAN single point with band energies (52 atoms, 20 k-points, bands at 4 k-points): 53 s on 16 vCPUs (Intel Xeon).", "Our DFT code, r²SCAN DFPT Γ-point phonons, permittivity and Born charges with their ground state (52 atoms, 10 k-points, further k-points of its own for the field's response): 4.5 min on 16 vCPUs (AMD EPYC).", "pydefect, finite-size charge corrections, 70 runs: 2 to 5 s each on 4 vCPUs, summing to 2.9 min.", "Its runs, timed or not, include those on the perfect crystal, and any on an element, but not those behind its hull of competing phases."]}}